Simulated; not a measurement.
{"formula": "Sr2Bi2O5", "space_group": "Pnma", "property": "the gap in a hybrid whose exact exchange follows the crystal's screening at every distance", "method": {"name": "a range-separated dielectric-dependent hybrid, starting from the crystal as relaxed in r²SCAN", "program": "dft", "run_in": "DD-RSH-CAM with spin–orbit coupling", "in_general": "DD-RSH-CAM (Chen et al., 2018, Phys. Rev. Materials 2, 073803) has full exact exchange at short range, and at long range a share 1/ε∞, by r²SCAN. Elements beyond Ni bring spin–orbit coupling, except beside some lanthanides. Zero-point motion is omitted. On 37 semiconductors without O or Cu, at measured cells, its mean error was 0.16 eV, and plain HSE06's 0.22. Many oxides' gaps are 0.5 to 1 eV too wide. The DFT code gives the permittivity, the screening and the levels. Our own scripts fit the range, and find the band edges, taking levels between the k-mesh's points from a like hybrid of shorter range.", "caveats": ["It has also been described in Cmcm. This is the ordered structure in its subgroup Pnma."]}, "notes": ["The DFT code calculated the crystal as relaxed in r²SCAN, with no atom moved, and made its orbitals self-consistent in the dielectric-dependent hybrid DD-RSH-CAM. Here its share of exact exchange falls from 100% at short range to 24.2% at long range, and the rest is PBE's. The share is half way down when two electrons are 0.38 Å apart."], "structure": {"cell": {"a": 14.389, "b": 6.184, "c": 7.671}, "sites": [["Sr", "4c", 0.0533, 0.25, 0.1233], ["Sr", "4c", 0.0661, 0.25, 0.6267], ["Bi", "4c", 0.3089, 0.25, 0.3691], ["Bi", "4c", 0.3162, 0.25, 0.8837], ["O", "4c", 0.2582, 0.25, 0.6283], ["O", "8d", 0.0863, 0.5102, 0.3674], ["O", "8d", 0.0928, 0.511, 0.8821]], "relaxed_in": "r²SCAN", "starting_structure": "a calculated one from the Materials Project"}, "values": {"band_gap_by_DD-RSH-CAM_in_eV": 4.02, "excess_of_the_least_direct_gap_over_the_band_gap_by_DD-RSH-CAM_in_eV": 0.09, "electronic_permittivity_by_r²SCAN": 4.13, "inverse_range_of_the_screening_in_Å⁻¹": 1.26}, "notes_on_the_results": {"notes": ["The share at long range is the inverse of the electronic permittivity, which by perturbation theory in r²SCAN is 4.13, the mean of the principal values 3.80, 4.10 and 4.48.", "The inverse range, μ = 1.26 Å⁻¹, is fitted to the screening, as calculated at 1540 wavevectors in the random-phase approximation on r²SCAN's bands.", "Band gap in DD-RSH-CAM, with spin–orbit coupling: 4.02 eV, indirect, from Γ to a point near k = (0, 0.29, 0). At their nearest, the two edges' k-points lie 0.30 Å⁻¹ apart. The least direct gap is 4.12 eV, at a point near k = (0, 0.2, 0). Without the coupling the band gap is 4.06 eV. The change that the coupling makes was found on a coarser k-mesh. Here k is in the reciprocal axes of the conventional cell."]}, "run_times": {"this_calculation": ["r²SCAN DFPT permittivity and Born charges with their ground state (36 atoms, 24 k-points, further k-points of its own for the field's response): 96 s on 16 vCPUs (AMD EPYC).", "RPA@r²SCAN dielectric matrix at one q-point with its ground state (36 atoms, 2 k-points, 2,848 empty bands, 100 eV screening cutoff): 4.2 min on 16 vCPUs (AMD EPYC).", "DD-RSH-CAM single point (36 atoms, 18 k-points): 2.0 min on 32 vCPUs (AMD EPYC).", "DD-RSH-CAM single point (36 atoms, 8 k-points): 2.3 min on 16 vCPUs (AMD EPYC).", "DD-RSH-CAM's screened stand-in single point with band energies (36 atoms, 18 k-points, bands at 7 k-points): 4.8 min on 32 vCPUs (AMD EPYC).", "DD-RSH-CAM's screened stand-in single point with band energies (36 atoms, 8 k-points, bands at 5 k-points): 7.1 min on 16 vCPUs (Intel Xeon).", "r²SCAN+SOC single point with band energies (36 atoms, 12 k-points, with a search for the band edges over many further k-points): 26 s on 16 vCPUs (AMD EPYC).", "DD-RSH-CAM+SOC single point (36 atoms, 8 k-points): 23 min on 32 vCPUs (AMD EPYC).", "DD-RSH-CAM's screened stand-in+SOC single point with band energies (36 atoms, 8 k-points, bands at 3 k-points): 6.9 h on 8 vCPUs (Intel Xeon).", "Together these used 75 vCPU-hours."]}}